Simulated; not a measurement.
{"formula": "Sr4In3", "space_group": "R-3", "property": "electric field gradients and quadrupole couplings", "method": {"name": "r²SCAN", "program": "dft", "known_error": "In our tests on 74 crystals, 83 quadrupole couplings of various elements lay typically 10% from the measured ones, and within 25% four times in five, though small ones can be far off."}, "notes": ["The gradients are for atoms at rest. Vzz is the tensor's principal value of largest size. A coupling is the size of eQVzz/h, for the isotope's tabulated quadrupole moment Q (Stone, IAEA, INDC(NDS)-0833, 2021). A site's number counts its element's sites in the structure's order.", "Spin–orbit coupling is left out, which can move the gradients at and beside In. In our tests it moved some heavy elements' by next to nothing, and Bi's in Bi₂Se₃ by over half."], "caution": "Some of these results are doubtful; see the notes after them.", "values": {"sites": {"Sr1": {"Vzz_1e21_V_per_m2": 2.17, "asymmetry": 0.0, "isotope": "87Sr", "quadrupole_coupling_size_MHz": 16.0, "highest_NQR_line_MHz": 2.66}, "Sr2": {"Vzz_1e21_V_per_m2": 7.47, "asymmetry": 0.0, "isotope": "87Sr", "quadrupole_coupling_size_MHz": 55.1, "highest_NQR_line_MHz": 9.19}, "Sr3": {"Vzz_1e21_V_per_m2": 1.39, "asymmetry": 0.84, "isotope": "87Sr", "quadrupole_coupling_size_MHz": 10.2, "highest_NQR_line_MHz": 1.6}, "In": {"Vzz_1e21_V_per_m2": -11.8, "asymmetry": 0.38, "Vzz_axis": "at 60° to its shortest bond (to Sr)", "isotope": "115In", "quadrupole_coupling_size_MHz": 220, "highest_NQR_line_MHz": 36.2}}}, "structure": {"cell": {"a": 15.541, "c": 7.072}, "sites": [["Sr", "3a", 0, 0, 0], ["Sr", "3b", 0, 0, 0.5], ["Sr", "18f", 0.053, 0.2558, 0.1651], ["In", "18f", 0.046, 0.2188, 0.6707]], "relaxed_in": "r²SCAN", "starting_structure": "a calculated one from the Alexandria database"}, "ground_state": {"method": "r²SCAN", "program": "dft", "energy_above_hull_meV_per_atom": 46, "magnetic_order": "none"}, "notes_on_the_results": {"notes": ["By Löwdin's projections, In's p orbital along the axis of Vzz holds 0.89 electrons, and the two across it 0.68 each on average. These counts move charge from anions to cations, so they compare only between sites with like neighbours, and to about 0.03 electron. In our tests such counts followed large changes of a gradient, but not always those of about 10%.", "At Sr1, Sr2 and Sr3, a coarser mesh of k-points may change the gradient by up to a quarter, or by 0.04 × 10²¹ V/m² where it is small.", "Where the asymmetry is near 1, Vzz's sign and axis say little."]}, "run_times": {"this_property": ["r²SCAN single point with electric field gradients, 2 runs (14 atoms): 9 s (200 k-points) and 18 s (490 k-points) on 16 vCPUs (AMD EPYC).", "r²SCAN single point (14 atoms, 200 k-points): 16 s on 16 vCPUs (AMD EPYC).", "Together these used 11 vCPU-minutes."]}}